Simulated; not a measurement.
{"formula": "Ag2CdSnSe2S2", "space_group": "Fmm2", "property": "point defect", "of": {"defect": "Ag vacancy"}, "method": {"name": "HSE06 supercell at one k-point, with the atoms held where r²SCAN+rVV10 left them after a search in PBEsol, and corrected for its size", "program": "VASP 6.6.1, with our DFT code for the band gap and the permittivities, and pydefect 0.10.1 for the correction"}, "notes": ["Charges from +1 to −1 were calculated, in a supercell of 48 atoms whose images lie 11.1 Å apart. There, at one mean-value k-point, away from Γ, VASP relaxed seven defect structures with PBEsol, and then, with r²SCAN+rVV10, the best at each charge that the defect held. A relaxation stops, often at its first step in the second functional, once it is predicted to gain under 4 meV more in the first or 8 meV in the second, and that gain is counted. One that runs out of steps may have up to 50 meV left. The size correction (after Kumagai and Oba) uses a static permittivity of 9.5 to 10.8 by axis, from our DFT code's perturbation theory with r²SCAN. That functional gives this crystal a direct gap of only 0.35 eV, so the permittivity is a rough one, from a coarse k-mesh that avoids the points of high symmetry.", "VASP then ran HSE06 on three of the defect's structures and on the perfect cell, with the atoms held. Those are the states that were stable in r²SCAN or might become so, and the hybrid hasn't tested any other charge. The valence-band top is the perfect cell's highest level, moved by r²SCAN's step from its k-point to the true top, and the gap of 0.9 eV is HSE06's by our DFT code. These values leave out spin–orbit coupling, which hardly changes the ground state's gap.", "A shallow level's depth isn't the hybrid's own, since the model takes its mass and permittivity from the study in r²SCAN.", "The remaining notes are on the crystal's structure and ground state.", "r²SCAN+rVV10 puts Cu's and Ag's filled d levels too high, so such a compound's gap is typically 0.6 to 1.1 eV too narrow, and can close."], "caution": "Some of these results are doubtful; see the notes after them.", "structure": {"cell": {"a": 8.147, "b": 8.372, "c": 12.096}, "sites": [["Ag", "8b", 0.25, 0.25, 0], ["Cd", "4a", 0, 0, 0.2307], ["Sn", "4a", 0, 0, 0.7364], ["Se", "8c", 0, 0.2445, 0.8604], ["S", "8d", 0.2376, 0, 0.6143]], "relaxed_in": "r²SCAN+rVV10", "starting_structure": "a calculated one from the Open Quantum Materials Database"}, "values": {"host_band_gap_eV": 0.91, "stable_charges": [0, -1], "transition_levels": [{"charges": "0/-1", "above_valence_band_eV": 0.05, "below_conduction_band_eV": 0.86, "kind": "shallow acceptor"}]}, "ground_state": {"method": "r²SCAN+rVV10", "program": "our DFT code", "energy_above_hull_meV_per_atom": 24, "magnetic_order": "none"}, "notes_on_the_results": {"notes": ["As the Fermi level rises through the gap, the defect's charge goes from 0 to −1. (0/−1) is shallow: no deeper state of its hole was found, and a hydrogen-like model with a calculated band mass of 0.35 free-electron masses binds it by roughly 0.046 eV. No positive state was found to be stable in the gap (though +1 misses by only 0.01 eV).", "Counting from the valence-band top, the study from r²SCAN+rVV10's energies, in the same gap, has (0/−1) shallow, about 0.046 eV from the valence-band top by a hydrogen-like model.", "At a charge of −1, its 2 nearest S (at first 2.51 Å away) move about 0.2 Å inwards, and its 2 nearest Se (at first 2.65 Å away) move about 0.25 Å inwards.", "In HSE06 some of the charge is in a band at a charge of 0, so that state is left out.", "These further numbers aren't settled. A state at a charge of 0 isn't counted, since some of the charge is in a band. If it is counted, then by HSE06's own states, at +1, 0 and −1, (0/−1) lies 0.05 eV above the valence-band top. The energy of so spread a hole depends on the cell. At its one k-point, the perfect crystal's highest filled level lies 0.21 eV below the valence-band top, and the hole gains up to 0.11 eV by exchange with itself."], "on_the_method": {"known_error": "This sort of defect wasn't checked systematically, but donors' levels deeper than 0.1 eV were 0.3 eV from measured ones on average, and anion vacancies' 0.5 eV."}}, "run_times": {"this_property": ["Our DFT code, r²SCAN single point, 2 runs (8 atoms): 11 s (45 k-points) and 28 s (180 k-points) on 4 vCPUs (AMD EPYC).", "Our DFT code, r²SCAN single point with band energies, 3 runs (8 atoms, 128 k-points): from 12 s (bands at 4 k-points) to 45 s (bands at 110 k-points) on 4 vCPUs (AMD EPYC), summing to 77 s.", "Our DFT code, HSE06 single point with band energies (8 atoms, 75 k-points, bands at 1 k-point): 93 s on 16 vCPUs (AMD EPYC).", "Our DFT code, HSE06 single point (8 atoms, 75 k-points): 62 s on 16 vCPUs (AMD EPYC).", "Our DFT code, r²SCAN single point with band energies (8 atoms, 5×5×5 k-mesh, bands at 4 k-points): 15 s on 4 vCPUs (AMD EPYC).", "Our DFT code, r²SCAN DFPT permittivity and Born charges with their ground state (8 atoms, 45 k-points): 8.3 min on 4 vCPUs (AMD EPYC).", "Our DFT code, r²SCAN DFPT Γ-point phonons with their ground state (8 atoms, 45 k-points): 12 min on 16 vCPUs (AMD EPYC).", "pydefect, finite-size charge corrections, 8 runs: 2 to 3 s each on 4 vCPUs (AMD EPYC), summing to 17 s.", "Its runs, timed or not, include those on the perfect crystal, and the semilocal search for the defect's structures."]}}